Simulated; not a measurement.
{"step": "cyclo[CH2CH2CH2CH2CH2CH]* → cyclo[CH2CH2CH2CH2CHCH]* + H*", "face": "Cu(111)", "about": "Part of a network of reactions for the thermal atomic layer deposition of Cu on itself. The slab was cut from the crystal at rev-vdW-DF2's lattice (a = 3.608 Å), and is 6.2 Å thick, with its lowest 50% of atoms held. In rev-vdW-DF2's tests of this slab with Cl, CO and an adatom, a finer k-mesh than the energies' moved an energy of adsorption by up to 0.02 eV (1.4%), a wider cell (where the site was the same) by 0.03 eV (2.2%), and more held layers by 0.04 eV (3.0%), where the percentages are of those energies' mean size.", "method": "Plane-wave PAW DFT in our DFT code. rev-vdW-DF2 made the structures and vibrations, from starts that learned potentials proposed, and r²SCAN+rVV10, optB88-vdW and RPBE are single points on those structures. optB88-vdW is close kin to rev-vdW-DF2, so their agreement shows little, and RPBE has no dispersion, so it binds large fragments too weakly. A star marks what is adsorbed. Each fragment is alone in its cell on a clean face, where a film that grows is crowded and rough. Energies are electronic, with no zero-point energy unless they say so. The slab is Cu64, with its lowest 32 atoms held, in a cell of 0.90 nm² by 25 Å, with a dipole correction. Its k-mesh is 2×2 shifted for structures and 4×4 shifted for energies, which are extrapolated from a Gaussian smearing of 0.2 eV. Each energy had a search for lower electronic states. rev-vdW-DF2's also tested for a magnet, and the other methods have spin only where it found one. Wavenumbers are with the slab held still, so by the reduced mass the stretch of a bond to one of its atoms is too low, by up to about half where that atom is much the lighter. Reactants and products are each at their lowest found, and apart, from runs that aren't among those timed here. Atoms count as bonded within 1.22 times the sum of their covalent radii plus 0.1 Å, and hollows of different stacking aren't told apart.", "search": "The learned potential PET-MAD began 18 scans and 40 guesses with the bonds half made, and refined the lowest, which it also tried at 24 other places. Another learned potential climbed from 32 copies of the lowest tops. DFT tried 4 of the lowest paths, and a lower one may exist. Moves between sites and conformers are taken to be faster than the step. One calculator jumped between all these structures, which is the likely cause of any warning on its trajectory's energy.", "known_errors": ["Against 15 barriers of small molecules on Ru, Rh, Ir and NiAl, derived from measurements (three are those of functionals that match molecular beams, one of them RPBE), the mean absolute error was 0.41 eV (46% of the mean size) in rev-vdW-DF2, 0.50 (55%) in r²SCAN+rVV10, 0.35 (39%) in optB88-vdW and 0.16 (18%) in RPBE. On average rev-vdW-DF2 put the 7 from the gas 0.56 eV (77%) too low, the 5 splittings on the surface 0.29 eV (31%) too low and the 3 recombinations 0.28 eV (22%) too high. In rev-vdW-DF2, 29 differences between them of over 0.2 eV (0.87 on average) were 58% off, and 86% had the right sign. So rev-vdW-DF2 missed our pass mark (0.2 eV and 25%, with differences under 50% off and 85% right in sign). RPBE met it. Trends between faces are barely tested. No measured case had a halogen, a precursor or a large ligand, or was on Mo or a silicide.", "A random 162 steps were searched again on PET-MAD alone, about three times as hard and from another seed. In rev-vdW-DF2 its top was over 0.1 eV lower (about 14% of a typical barrier) in 24, and that much higher in 11. Only 10 of the lower ones were converged saddles that lead to the products, and those were at most 0.5 eV lower.", "As a test of the program alone, VASP made r²SCAN+rVV10 single points on the same structures for 1099 steps of smaller fragments without spin. Its barriers differed from our DFT code's by a mean 0.004 eV (0.6% of their mean size), and by at most 0.03."], "outcome": "The top is a saddle that was converged on DFT's forces, with a negative curvature along its mode. DFT relaxations from its two sides gave the structures before and after it. Those could stop at 0.05 eV/Å, so either may be a shelf and no true minimum.", "top_above_the_reactants_eV": {"rev-vdW-DF2": 0.82, "r²SCAN+rVV10": 0.77, "optB88-vdW": 0.91, "RPBE": 0.88, "range": "0.14 eV, 17% of their mean size (0.14 eV without RPBE)"}, "reaction_energy_eV": {"rev-vdW-DF2": -0.07, "r²SCAN+rVV10": -0.15, "optB88-vdW": -0.06, "RPBE": -0.14, "range": "0.09 eV, 86% of their mean size (0.09 eV without RPBE)", "signs": "agree"}, "rates": {"about": "By transition-state theory, at kT/h over the highest in free energy of the top and the two sides, with no tunnelling, diffusion or count of equivalent paths. Where two fragments meet, a constant is per site, and is to be multiplied by both coverages. The adsorbate's atoms vibrate harmonically on a rigid slab, with imaginary modes and those under 50 cm⁻¹ raised to that, which understates the entropy of what is loosely bound.", "°C": [200, 300, 400], "forward": {"rev-vdW-DF2_zero_point_change_to_the_top_eV": -0.15, "rev-vdW-DF2_prefactor_over_the_top_at_300_°C_per_s": "1.8e+13", "log10_rate_constant_per_s": {"rev-vdW-DF2": [6.0, 7.3, 8.3], "r²SCAN+rVV10": [6.6, 7.8, 8.7], "optB88-vdW": [5.0, 6.5, 7.6], "RPBE": [5.3, 6.8, 7.8], "range": [1.6, 1.3, 1.1], "range_without_RPBE": [1.6, 1.3, 1.1]}}, "backward": {"rev-vdW-DF2_zero_point_change_to_the_top_eV": -0.04, "rev-vdW-DF2_prefactor_over_the_top_at_300_°C_per_s": "2.6e+12", "log10_rate_constant_per_s": {"rev-vdW-DF2": [3.3, 4.9, 6.0], "r²SCAN+rVV10": [3.0, 4.7, 5.9], "optB88-vdW": [2.5, 4.2, 5.5], "RPBE": [1.9, 3.7, 5.1], "range": [1.4, 1.2, 0.9], "range_without_RPBE": [0.8, 0.7, 0.5]}}}, "in_rev-vdW-DF2": {"apart": {"cyclo[CH2CH2CH2CH2CH2CH]*": "C to 1 Cu", "cyclo[CH2CH2CH2CH2CHCH]*": "no bond to the slab", "H*": "H to 3 Cu"}, "along_the_path": {"before": {"eV_against_the_top_on_the_structures_mesh": -0.7, "parting_C3–H4_Å": 1.11, "bonded": "C to 1 Cu"}, "top": {"eV_against_the_top_on_the_structures_mesh": 0.0, "parting_C3–H4_Å": 1.45, "bonded": "C to 1 Cu (×2); H to 1 Cu"}, "after": {"eV_against_the_top_on_the_structures_mesh": -0.78, "parting_C3–H4_Å": 2.9, "bonded": "H to 3 Cu"}}, "at_the_top": {"bonds_to_the_slab_Å": {"C1–Cu(s)": [2.22], "C3–Cu(s)": [2.32], "H4–Cu(s)": [1.73]}, "own_bonds_Å": {"C1–C3": 1.44, "C3–C6": 1.53, "C6–C9": 1.52, "C9–C12": 1.53, "C1–C15": 1.52, "C12–C15": 1.53}, "bader_charge_e": -0.14, "bader_charges_e": {"C1": -0.15, "C3": -0.08, "C6": 0.05, "C9": 0.04, "C12": 0.05, "C15": 0.04}, "work_function_eV": {"clean": 5.02, "with_it": 3.96}, "d_band_centre_of_the_bonded_atoms_when_clean_eV": -2.44, "largest_move_of_a_slab_atom_Å": 0.25, "wavenumbers_cm-1": "893i 33 49 70 85 145 165 268 319 347 438 448 589 683 761 795 801 867 875 889 978 1013 1049 1058 1092 1131 1143 1187 1230 1255 1284 1291 1300 1318 1328 1339 1364 1390 1422 1425 1439 2708 2835 2903 2916 2956 2964 2967 2970 2986 3025", "structure_Å": "C1 0.00 0.00 2.32; H2 -0.14 1.08 2.37; C3 -1.20 -0.78 2.46; H4 -1.63 -1.46 1.25; H5 -2.12 -0.18 2.53; C6 -1.21 -2.01 3.36; H7 -1.55 -1.66 4.36; H8 -1.95 -2.75 3.02; C9 0.17 -2.64 3.51; H10 0.13 -3.47 4.23; H11 0.49 -3.08 2.54; C12 1.19 -1.58 3.94; H13 2.17 -2.03 4.14; H14 0.85 -1.11 4.88; C15 1.33 -0.52 2.84; H16 1.94 0.34 3.19; H17 1.95 -0.99 2.04; Cu(s) -0.54 -0.58 0.24"}}, "run_times": ["a search for a fragment's poses with the learned potential PET-MAD (81 atoms): 422 s on 16 vCPUs (AMD EPYC).", "a search for a step's saddles with the learned potential PET-MAD (81 atoms): 1,162 s on 16 vCPUs (AMD EPYC).", "rev-vdW-DF2 search for a saddle and its ends in our DFT code, with the learned potential PET-MAD choosing the steps, 2 runs (81 atoms): 1,117 to 1,546 s each on 16 vCPUs (AMD EPYC, Intel Xeon).", "rev-vdW-DF2 relaxation of a slab in our DFT code (64 atoms): 33 s on 16 vCPUs (AMD EPYC).", "rev-vdW-DF2 single point on a slab in our DFT code, with a search for lower electronic states, 3 runs (64 to 81 atoms): 22 to 435 s each on 16 vCPUs (AMD EPYC).", "r²SCAN+rVV10 single point on a slab in our DFT code, with a search for lower electronic states, 2 runs (64 to 81 atoms): 210 to 337 s each on 16 vCPUs (AMD EPYC, Intel Xeon).", "optB88-vdW single point on a slab in our DFT code, with a search for lower electronic states, 2 runs (64 to 81 atoms): 73 to 106 s each on 16 vCPUs (Intel Xeon).", "RPBE single point on a slab in our DFT code, with a search for lower electronic states, 2 runs (64 to 81 atoms): 50 to 99 s each on 16 vCPUs (AMD EPYC, Intel Xeon).", "searches for saddles and their ends with a learned potential, and not DFT (81 atoms): 16 s on one shared H100.", "rev-vdW-DF2 force constants of an adsorbate by finite differences in our DFT code, 3 runs (81 atoms): 434 to 627 s each on 16 vCPUs (AMD EPYC, Intel Xeon)."]}